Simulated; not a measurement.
{"formula": "CoGaSn", "space_group": "I4/mmm", "property": "plasma frequency and Fermi velocity", "method": {"name": "r²SCAN", "program": "The DFT code and BoltzTraP2 26.3.1", "known_error": "In our tests on 28 metals, its plasma frequencies missed the measured ones by 13% in the median and were mostly too high, most of all in the magnets Fe and FeSn, at 1.7 and 2.6 times the measured."}, "notes": ["BoltzTraP2 interpolated the bands from 853 irreducible k-points. The sums over the Fermi surface are at 300 K, without spin–orbit coupling, averaged over magnetic domains. The plasma frequency is Drude's, unscreened. All electrons are taken to have one mean free path λ, which isn't calculated. Correlations that make electrons heavier are left out.", "These are the figures of the magnetic order that is given, and can change much with that order.", "The remaining notes are on the crystal's structure and ground state.", "r²SCAN puts the magnetic metals Cr, Fe and Co too low in energy beside many of their compounds, so one that has been made can seem unstable, most of all where that element is among its competing phases. r²SCAN puts grey tin, the reference for Sn, about 0.1 eV per atom too far below white tin, the metal (against the real difference in Mehl et al., arXiv:2010.07168). So a metal's formation energy can be about 0.1 eV too high for each Sn atom, as our fit to measured intermetallics also finds, with a wide scatter. That changes its energy above the hull only where elemental Sn is a competing phase."], "caution": "The crystal's structure or ground state is in some doubt; see the notes after the results.", "structure": {"cell": {"a": 3.912, "c": 12.564}, "sites": [["Co", "4e", 0, 0, 0.1113], ["Ga", "4c", 0, 0.5, 0], ["Sn", "4e", 0, 0, 0.3173]], "relaxed_in": "r²SCAN", "starting_structure": "a calculated one from the Alexandria database"}, "values": {"plasma_frequency_eV": 4.04, "rms_fermi_velocity_1e5_m_per_s": 5.49, "resistivity_times_mean_free_path_1e-16_ohm_m2": 17.5, "lowest_plasma_frequency_eV": 2.87, "highest_plasma_frequency_eV": 4.51, "resistivity_times_mean_free_path_along_best_axis_1e-16_ohm_m2": 14.2, "resistivity_times_mean_free_path_along_worst_axis_1e-16_ohm_m2": 32.5}, "ground_state": {"method": "r²SCAN", "program": "dft", "energy_above_hull_meV_per_atom": 165, "magnetic_order": "antiferromagnetic"}, "notes_on_the_results": {"notes": ["The plasma frequency is 4.51 eV in the ab plane and 2.87 along c, with a root mean square of 4.04. On their own k-mesh, these sums have 0.33 states per eV and atom at the Fermi level.", "The resistivity times λ is 14.2 × 10⁻¹⁶ Ω m² in the ab plane and 32.5 along c, with a harmonic mean of 17.5.", "The remaining notes are on the crystal's structure and ground state.", "DFT often gives a metal weak moments that the real one lacks, so this one's may not be real."]}, "run_times": {"this_property": ["r²SCAN single point with band energies, 6 runs (12 atoms, 588 k-points, spin-polarised): from 34 s (bands at 121 k-points) to 62 s (bands at 320 k-points) on 16 vCPUs (AMD EPYC), summing to 5.2 min.", "BoltzTraP2, band interpolation and Boltzmann transport, 3 runs (12 atoms, 16 bands): from 10 s (121 irreducible k-points) to 16 s (314 irreducible k-points) on 4 vCPUs (Intel Xeon), summing to 37 s.", "Together these used 85 vCPU-minutes."]}}